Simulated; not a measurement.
{"formula": "V3W2", "space_group": "C2/m", "property": "electric field gradients and quadrupole couplings", "method": {"name": "r²SCAN", "program": "dft", "known_error": "In our tests on 74 crystals, 83 quadrupole couplings of various elements lay typically 10% from the measured ones, and within 25% four times in five, though small ones can be far off."}, "notes": ["The gradients are for atoms at rest. Vzz is the tensor's principal value of largest size. A coupling is the size of eQVzz/h, for the isotope's tabulated quadrupole moment Q (Stone, IAEA, INDC(NDS)-0833, 2021). A site's number counts its element's sites in the structure's order.", "Spin–orbit coupling is left out, which can move the gradients at and beside W. In our tests it moved some heavy elements' by next to nothing, and Bi's in Bi₂Se₃ by over half.", "We haven't compared a gradient at W1 and W2 with measurement, so the known error doesn't cover it."], "caution": "Some of these results are doubtful; see the notes after them.", "structure": {"cell": {"a": 12.638, "b": 4.261, "c": 5.367, "beta": 98.75}, "sites": [["V", "4i", 0.0999, 0, 0.4474], ["V", "4i", 0.0999, 0, 0.9495], ["V", "4i", 0.2988, 0, 0.8493], ["W", "4i", 0.2984, 0, 0.3462], ["W", "4i", 0.4998, 0, 0.2483]], "relaxed_in": "r²SCAN", "starting_structure": "a calculated one from the Alexandria database"}, "values": {"sites": {"V1": {"Vzz_1e21_V_per_m2": 0.8, "asymmetry": 0.95, "Vzz_axis": "at 83° to its shortest bond (to W)", "isotope": "51V", "quadrupole_coupling_size_MHz": 1.0, "highest_NQR_line_MHz": 0.194}, "V2": {"Vzz_1e21_V_per_m2": 0.68, "asymmetry": 0.95, "Vzz_axis": "at 83° to its shortest bond (to W)", "isotope": "51V", "quadrupole_coupling_size_MHz": 0.852, "highest_NQR_line_MHz": 0.165}, "V3": {"Vzz_1e21_V_per_m2": 0.43, "asymmetry": 0.87, "Vzz_axis": "along a (along its bonds to V and W)", "isotope": "51V", "quadrupole_coupling_size_MHz": 0.541, "highest_NQR_line_MHz": 0.107}, "W1": {"Vzz_1e21_V_per_m2": -4.52, "asymmetry": 0.69}, "W2": {"Vzz_1e21_V_per_m2": 7.57, "asymmetry": 0.87}}}, "ground_state": {"method": "r²SCAN", "program": "dft", "energy_above_hull_meV_per_atom": 5, "magnetic_order": "none"}, "notes_on_the_results": {"notes": ["At V2, a coarser mesh of k-points changes the gradient by 6%.", "At V3, a coarser mesh of k-points changes the gradient by 7%.", "By Löwdin's projections, V1's d orbitals hold 3.97 electrons, and dxy + dx²−y² − (dxz + dyz)/2 − dz² is +0.03, with z along the axis of Vzz; V2's d orbitals hold 3.95 electrons, and dxy + dx²−y² − (dxz + dyz)/2 − dz² is +0.05, with z along the axis of Vzz; V3's d orbitals hold 3.98 electrons, and dxy + dx²−y² − (dxz + dyz)/2 − dz² is +0.03, with z along the axis of Vzz. These counts move charge from anions to cations, so they compare only between sites with like neighbours, and to about 0.03 electron. A positive imbalance makes Vzz more positive, but uneven p orbitals, which aren't counted, often outweigh it.", "At W1 and W2, a coarser mesh of k-points may change the gradient by up to a quarter, or by 0.04 × 10²¹ V/m² where it is small.", "Where the asymmetry is near 1, Vzz's sign and axis say little."]}, "run_times": {"this_property": ["r²SCAN single point with electric field gradients, 2 runs (10 atoms): 17 s (1,350 k-points) and 47 s (3,120 k-points) on 16 vCPUs (AMD EPYC).", "r²SCAN single point (10 atoms, 672 k-points): 21 s on 16 vCPUs (AMD EPYC).", "Together these used 23 vCPU-minutes."]}}